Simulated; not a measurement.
{"formula": "BaNb7O9", "space_group": "P4/mmm", "property": "vacancy", "of": {"defect": "Ba vacancy", "charge": 0}, "method": {"name": "r²SCAN supercell, relaxed in a fixed cell", "program": "dft", "known_error": "In 25 pure metals the vacancy's energy was 0.3 eV from the measured one on average and up to 1.1 eV off; no alloy or metallic compound was checked, and of magnetic compounds only two oxides, whose O vacancies were 0.3 and 0.9 eV too high."}, "notes": ["It is in a supercell of 85 atoms that repeats every 9.4 Å.", "In the compound the chemical potential of Ba is at most its element's, and wherever it is lower, the vacancy costs less by as much."], "values": {"formation_energy_with_its_atom_put_in_its_element_eV": 4.08, "the_same_with_no_atom_moved_eV": 4.92, "element_as": "bcc Ba (space group Im-3m)", "change_of_net_moment_muB": 0.0}, "structure": {"cell": {"a": 4.2, "c": 12.451}, "sites": [["Ba", "1a", 0, 0, 0], ["Nb", "1d", 0.5, 0.5, 0.5], ["Nb", "2h", 0.5, 0.5, 0.1684], ["Nb", "4i", 0, 0.5, 0.3284], ["O", "1c", 0.5, 0.5, 0], ["O", "2e", 0, 0.5, 0.5], ["O", "2g", 0, 0, 0.3344], ["O", "4i", 0, 0.5, 0.1609]], "relaxed_in": "r²SCAN", "starting_structure": "a measured one from the Crystallography Open Database"}, "ground_state": {"method": "r²SCAN", "program": "dft", "energy_above_hull_meV_per_atom": 0, "magnetic_order": "none"}, "notes_on_the_results": {"notes": ["Relaxing moves the nearest atoms: 12 O by 0.08 Å outwards on average.", "A learned potential (PET-OMat) gave DFT its first guess, and found no other low minimum by pushing the atoms around this vacancy."]}, "run_times": {"this_property": ["The learned potential PET-OMat, relaxations of a supercell with a vacancy (84 atoms, 1 defect position): 59 s on 16 vCPUs (AMD EPYC).", "r²SCAN relaxation in a fixed cell, 2 runs (18 k-points): 2.8 min (84 atoms, 4 steps) and 3.9 min (85 atoms, 5 steps) on 16 vCPUs (AMD EPYC).", "r²SCAN single point, 5 runs: from 23 s (17 atoms, 720 k-points) to 7.1 min (84 atoms, 144 k-points) on 16 vCPUs (AMD EPYC), summing to 12 min.", "r²SCAN single point (17 atoms, 90 k-points): 10 s on 4 vCPUs (AMD EPYC).", "Together these used 5.4 vCPU-hours.", "Its runs, timed or not, include those on the perfect crystal, but not any shared ones behind its element's energy."]}}